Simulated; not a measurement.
{"formula": "La5Pd5Zn2", "space_group": "C2/m", "property": "optical response and colour of a metal", "method": {"name": "r²SCAN", "program": "dft", "known_error": "In our tests on 21 metals, its reflectance near 633 nm missed the measured one by 4 percentage points in the median, but by 19 to 28 in copper, TiN and AuAl₂, and in an earlier test by 38 in VN."}, "notes": ["The spectrum is that of independent particles, without local fields or spin–orbit coupling. The free electrons' damping isn't calculated, but taken as 0.1 eV. The transitions between bands are smeared by 0.1 eV, and their lifetimes, which would smooth peaks and dips, are left out.", "A reflectance is a flat surface's at normal incidence, and the colour is that of its mirror reflection in daylight. They and ε are means over polarisations. The film is free-standing and has that mean ε, and the sunlight is AM1.5G. The sphere is far smaller than the wavelength, and a value for a range is a mean over photon energy.", "r²SCAN misplaces the f levels of La, so the transitions from or to them are unreliable.", "The lowest plasmon is taken as the first energy at which ε₁ rises through zero with an ε₂ under 2, or under 5 if that zero is sharp. The strongest peak of energy loss can lie far higher. Over 8 eV ε₁ often grazes zero, so the plasmon can be many eV wide, and another zero could have counted. Its energy hasn't been tested against measurement."], "values": {"unscreened_plasma_energy_of_free_electrons_eV": 2.83, "least_unscreened_plasma_energy_over_polarisations_eV": 2.22, "polarisation_of_plasmon_and_onset": "in the direction in which the crystal conducts best", "lowest_plasmon_eV": 11.02, "interband_onset_eV": null, "reflectance_percent": {"450 nm": 43, "550 nm": 48, "633 nm": 55, "650 nm": 56}, "permittivity_at_633_nm": {"ε1": -4.4, "ε2": 14}, "interband_ε2": {"0.5 eV": 84, "0.75 eV": 54, "1 eV": 34, "1.25 eV": 27, "1.5 eV": 21, "2 eV": 14, "3 eV": 11, "5 eV": 6.3}, "plasmonic_quality_−ε1/ε2_at_633_nm": 0.32, "colour_CIELAB": {"L*": 75, "a*": 5, "b*": 7, "C*": 9}, "sunlight_absorbed_by_an_opaque_piece_percent": 42, "daylight_through_a_10_nm_film_percent": 36, "width_of_hyperbolic_range_eV": 0.0, "absorption_of_a_small_sphere_in_water_um2_per_um3": {"400 to 700 nm": 21, "700 to 1350 nm": 6.0}, "mean_interband_ε2_from_800_to_2500_nm": 40}, "structure": {"cell": {"a": 15.587, "b": 4.085, "c": 11.442, "beta": 127.25}, "sites": [["La", "2a", 0, 0, 0], ["La", "4i", 0.0987, 0, 0.4211], ["La", "4i", 0.1929, 0, 0.8251], ["Pd", "2d", 0, 0.5, 0.5], ["Pd", "4i", 0.271, 0, 0.3325], ["Pd", "4i", 0.4408, 0, 0.1446], ["Zn", "4i", 0.351, 0, 0.7383]], "relaxed_in": "r²SCAN", "starting_structure": "a calculated one from the Alexandria database"}, "ground_state": {"method": "r²SCAN", "program": "dft", "energy_above_hull_meV_per_atom": 60, "magnetic_order": "none"}, "notes_on_the_results": {"notes": ["The free electrons' plasma energy is 2.83 eV (3.3 along b, 2.8 along a and 2.2 perpendicular to the ab plane). The plasmon is given for light polarised in the direction in which the crystal conducts best. That polarisation's ε₁ first rises through zero at 2.46 eV, but with an ε₂ of 11 that is too damped to count as a plasmon. The lowest zero that is sharp, or has little loss, is the plasmon at 11.02 eV.", "For light polarised in the direction in which the crystal conducts best, the ε₂ of the transitions between bands is already over 1 at 0.3 eV, the lowest energy that is looked at, so no onset is given. A clear window, in which it stays under 1 just above the plasmon, is looked for only where the plasmon lies under 5 eV.", "At 633 nm, depending on the polarisation, the reflectance runs from 53 to 58%, a contrast of 5 points.", "The absorption of a small sphere of it in water has no strong, clear peak between 0.5 and 5 eV, but rises to 83 μm² per μm³ by 5 eV. The sphere's plasmon needs ε₁ near −3.5 and a small ε₂.", "From 3.38 eV to 3.85 eV, ε₁ is negative for one polarisation and positive for another, and that is the widest of several such stretches. But to count as hyperbolic it has to be larger in size than ε₂ in both, and no such range is 0.05 eV wide. Within that stretch it comes nearest at 3.68 eV, where ε is −0.41 + 10i at 18° from c and 0.76 + 10i at 19° from a."]}, "run_times": {"this_property": ["r²SCAN single point with independent-particle optics (12 atoms, 240 k-points, 253 bands, k·p interpolation between the k-points): 73 s on 16 vCPUs (AMD EPYC)."]}}